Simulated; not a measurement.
{"formula": "Ti3SnO8", "space_group": "Immm", "property": "vacancy", "of": {"defect": "Ti vacancy", "site": ["Ti", "2a", 0, 0, 0], "charge": 0}, "method": {"name": "r²SCAN supercell, relaxed in a fixed cell", "program": "dft", "known_error": "In 25 pure metals the vacancy's energy was 0.3 eV from the measured one on average and up to 1.1 eV off, and five vacancies other than O's in compounds with a gap were 0.2 to 1.1 eV too low; no alloy or metallic compound was checked, and of magnetic compounds only two oxides, whose O vacancies were 0.3 and 0.9 eV too high."}, "notes": ["Those differ slightly, which adds to the error of any difference between the runs, and can by itself fail a check.", "It is in a supercell of 96 atoms that repeats every 11.1 Å.", "In the compound the chemical potential of Ti is at most its element's, and wherever it is lower, the vacancy costs less by as much.", "Only the neutral defect was calculated, though in a crystal with a gap a charged one may cost less.", "An element's sites are numbered in the order in which the structure lists them.", "The values leave out spin–orbit coupling.", "The remaining notes are on the crystal's structure and ground state.", "Another structure of this formula, one from Alexandria in space group P2, lies 14 meV per atom below the crystal.", "The gap in r²SCAN is typically 20 to 30% too narrow, by our tests."], "caution": "Some of these results are doubtful; see the notes after them.", "structure": {"cell": {"a": 6.032, "b": 6.565, "c": 6.568}, "sites": [["Ti", "2a", 0, 0, 0], ["Ti", "4f", 0.2513, 0.5, 0], ["Sn", "2b", 0, 0.5, 0.5], ["O", "4i", 0, 0, 0.3072], ["O", "4j", 0.5, 0, 0.3105], ["O", "8n", 0.2384, 0.1997, 0]], "relaxed_in": "r²SCAN", "starting_structure": "an ordered model of a disordered alloy, made by putting other elements into a structure from the Materials Project or the Crystallography Open Database and relaxing it with the learned potential PET-OMat"}, "values": {"formation_energy_with_its_atom_put_in_its_element_eV": 13.96, "the_same_with_no_atom_moved_eV": 17.17, "element_as": "ω-Ti (space group P6/mmm, lower in r²SCAN than its usual form)", "change_of_net_moment_muB": 2.0}, "ground_state": {"method": "r²SCAN", "program": "dft", "energy_above_hull_meV_per_atom": 37, "magnetic_order": "none"}, "notes_on_the_results": {"notes": ["Of the sites that DFT relaxed, the cheapest is Ti1.", "Relaxing moves the nearest atoms: 6 O by between 0.90 Å inwards and 0.24 Å outwards. That counts only the distance from the site, and the whole move is up to 1.39 Å. The distances that shorten by 0.4 Å or more, to under 3.6 Å, are 1 O–O from 2.80 to 1.23 Å, 1 O–Ti from 4.14 to 3.26 Å, 1 O–Sn from 3.63 to 2.95 Å, 1 O–Ti from 4.14 to 3.36 Å, 1 O–O from 2.80 to 2.33 Å, 1 O–O from 3.37 to 2.76 Å and 2 more, which may include new bonds.", "The crystal's gap in r²SCAN is 2.21 eV, and the vacancy leaves 1.0 empty states in it, about 0.7 eV above the valence band, and 1.0 empty states in it, about 1.1 eV above the valence band.", "Many real oxides, nitrides and halides trap a hole on one or two anions beside a cation's vacancy, and a functional without exact exchange tends to spread it. So such a vacancy's empty levels may lie much deeper in the gap, and nothing here shows that it is a shallow acceptor.", "The vacancy is set against the supercell relaxed without it, which lies 0.09 eV under the undistorted crystal. A learned potential (PET-OMat) gave DFT its first guesses. It also pushed the atoms around this vacancy to look for other minima, and the lowest that it reached in that way led DFT to a higher form. 12 further starting structures for DFT had a new bond or two between the vacancy's anions. Those gave no clearly lower form. Each guess in which two O had paired was also relaxed with spin on them from its first step. That gave the lowest form. Such a search can miss a still lower form. Also relaxed: Ti2 from a starting structure with bonded anions, 0.21 eV higher (its largest move is O's 1.35 Å and its shortest new contact is O–O at 1.22 Å); Ti2 from a starting structure with bonded anions, 0.48 eV higher (its largest move is O's 0.78 Å and its shortest new contact is O–O at 1.22 Å); Ti1 from a pushed guess, 0.52 eV higher (its largest move is O's 1.41 Å and its shortest new contact is O–O at 1.27 Å); Ti2 from a pushed guess, 0.56 eV higher; Ti1 from a starting structure with bonded anions, 0.65 eV higher; Ti2 from a starting structure with bonded anions, 0.97 eV higher; Ti1 from a starting structure with bonded anions, 1.10 eV higher; Ti1 from the undistorted crystal, 1.27 eV higher; Ti2 from the undistorted crystal, 1.52 eV higher; Ti2 from a starting structure with bonded anions, 1.83 eV higher; Ti1 from a starting structure with bonded anions, 2.15 eV higher; Ti2 from a starting structure with bonded anions, 3.37 eV higher; and 1 more. Part of that comparison is only on the relaxation's coarser k-points."]}, "run_times": {"this_property": ["The learned potential PET-OMat, relaxations of a supercell with a vacancy (95 atoms, 2 defect positions): 2.5 min on 16 vCPUs (AMD EPYC).", "r²SCAN relaxation in a fixed cell, 28 runs (8 k-points): from 42 s (95 atoms, 8 steps) to 9.8 min (95 atoms, spin-polarised, 18 steps) on 16 vCPUs, summing to 72 min.", "r²SCAN single point, 35 runs (95 atoms): from 20 s (8 k-points) to 3.1 min (16 k-points, spin-polarised) on 16 vCPUs, summing to 38 min.", "r²SCAN single point, 8 runs: from 7 s (12 atoms, 64 k-points) to 7.9 min (95 atoms, 16 k-points) on 4 vCPUs, summing to 34 min.", "r²SCAN single point, 11 runs (95 atoms, 8 k-points, spin-polarised): 2.5 to 5.3 min each on 16 vCPUs (AMD EPYC), summing to 44 min.", "r²SCAN single point (95 atoms, 8 k-points, spin-polarised): 70 min on 4 vCPUs (Intel Xeon).", "Together these used 49 vCPU-hours.", "Its runs, timed or not, include those on the perfect crystal, but not any shared ones behind its element's energy."]}}